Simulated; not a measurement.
{"material": "TiP on CdSe(0001)", "family": "metallic compounds on III–V and II–VI semiconductors", "design": {"semiconductor": "CdSe", "face": "(0001)", "contact": "TiP"}, "name": "TiP on CdSe(0001)", "semiconductor": "CdSe", "semiconductor_face": "(0001)", "contact": "TiP", "contact_structure": "relaxed from COD 9008969", "contact_space_group": "P6_3/mmc", "spin": "none, so any magnetic order is left out", "terminating_element": null, "segregated_element": null, "method": "Periodic cells of alternating semiconductor and contact, each with two interfaces and its own orientation of the contact, which takes the strain. The learned potential PET-MAD chose each cell's endings and arrangement. Our DFT code then relaxed all but the semiconductor's middle in r²SCAN (PAW, 480 eV). A barrier joins r²SCAN's Fermi level to the bulk's HSE06 band edges through the electrostatic potential in that middle, with spin–orbit coupling in the valence edge. It is the named face's, and the interface energy is the mean of that face's and the opposite one's. The interface energy is against the bulk semiconductor and the strained contact, whose strain energy is the learned potential's, at the chemical potentials given, which are in the middle of any range that is left free, and against the pure element for any added atoms. That with no reservoir has each cell at the potentials that favour it least, of those that the two crystals allow. A relaxation has settled once its forces are under 0.12 eV/Å and the next step promises under 0.03 eV, or once they are under 0.35 eV/Å and two steps have gained under 0.03 eV.", "check_against_measurements": {"summary": "This method failed its comparison with measurements on such contacts. Against 47 published barriers of cleanly laid contacts on III–V crystals, nearly all pure metals and two on an antimony-covered face, it was 0.30 eV off (root mean square), and 0.19 eV too low on average. The difference between two contacts on one crystal was 0.22 eV off, which is worse than the 0.17 eV of predicting none, though the difference between two semiconductors under one metal did beat that. These compounds, the ordered alloys and interface energies are unchecked. So these values are this method's, and aren't known to be a real contact's.", "properties": {}}, "notes": ["with one cell, the barrier is that of the arrangement found, and another search could give a different one", "on this polar face the barrier is rough, as the potential's slope in the semiconductor's middle is followed in a straight line to the face", "every interface is clean and at 0 K; the search lets the outer 3 to 4 Å of each crystal mix, which for a reactive metal can take up most or all of the contact, as that may be only 11 Å thick", "the search is short and can miss the lowest arrangement, and the barriers have no image lowering or band bending", "the k-mesh is shifted to leave out the zone's centre, so states at a band's very edge aren't sampled; a negative barrier means that the Fermi level lies in the band, and its size is rough", "VASP supplied the band edges' small steps from the k-mesh to the true extrema, and the spin–orbit shift", "the search could add or remove outer atoms, so the element that meets the contact needn't be the one that usually ends this face", "the comparison with measurements above has no II–VI crystal; in a separate one, electron barriers on ZnS, ZnTe and CdTe were nearly 0.4 eV too low"], "caution": "Some of these results are doubtful; see the notes after them.", "electron_barrier_eV": -0.25, "hole_barrier_eV": 1.66, "hse06_band_gap_eV": 1.41, "interface_energy_J_per_m2": 0.37, "interface_energy_with_no_reservoir_J_per_m2": 2.26, "values_are": "means over the cells", "cells_without_a_result": 0, "barrier_standard_error_eV": 0.14, "barrier_standard_error_is": "from the 0.14 eV by which such a contact's cells usually scatter", "chemical_potentials_against_the_elements_eV": {"Cd": -0.76, "Se": -0.76, "Ti": -1.32, "P": -1.32}, "cells": [{"contact_face": "(0001)", "contact_strains_percent": [-6.1, -6.1], "area_angstrom2": 65.4, "formula": "Cd27P35Se35Ti42", "electron_barrier_eV": -0.25, "hole_barrier_eV": 1.66, "interface_energy_J_per_m2": 0.37, "rough_electron_barrier_at_the_opposite_face_eV": -0.23, "k_mesh": [4, 4, 1], "largest_force_eV_per_angstrom": 0.06, "relaxation_settled": true, "thickest_mixed_layer_angstrom": 0.0, "contact_atoms": 77, "contact_atoms_over_3.6_angstrom_from_the_semiconductors": 63, "structure_from_the_learned_potential": {"lattice_angstrom": [[8.692, 0.0, 0.0], [-4.346, 7.528, 0.0], [2.061, 0.615, 43.376]], "species": ["Ti", "Ti", "Ti", "Ti", "Ti", "Ti", "Ti", "P", "P", "P", "P", "P", "P", "P", "Ti", "Ti", "Ti", "Ti", "Ti", "Ti", "Ti", "Se", "Se", "Se", "Se", "Se", "Cd", "Cd", "Cd", "Se", "Se", "Se", "Se", "Cd", "Cd", "Cd", "Cd", "Se", "Se", "Se", "Se", "Cd", "Cd", "Cd", "Cd", "Se", "Se", "Se", "Se", "Cd", "Cd", "Cd", "Cd", "Se", "Se", "Se", "Se", "Cd", "Cd", "Cd", "Cd", "Se", "Se", "Se", "Se", "Cd", "Cd", "Cd", "Cd", "Se", "Se", "Se", "Se", "Cd", "Cd", "Cd", "Cd", "Se", "Se", "Se", "Se", "Se", "Se", "Ti", "Ti", "Ti", "Ti", "Ti", "Ti", "Ti", "P", "P", "P", "P", "P", "P", "P", "Ti", "Ti", "Ti", "Ti", "Ti", "Ti", "Ti", "P", "P", "P", "P", "P", "P", "P", "Ti", "Ti", "Ti", "Ti", "Ti", "Ti", "Ti", "P", "P", "P", "P", "P", "P", "P", "Ti", "Ti", "Ti", "Ti", "Ti", "Ti", "Ti", "P", "P", "P", "P", "P", "P", "P"], "cartesian_positions_angstrom": [[5.359, 0.403, -17.379], [5.98, 3.633, -17.365], [-2.094, 6.86, -17.366], [-0.232, 1.474, -17.363], [2.873, 2.548, -17.362], [0.398, 4.684, -17.362], [3.492, 5.777, -17.354], [-0.211, 6.489, -15.92], [4.742, 2.197, -15.908], [5.358, 5.432, -15.89], [7.208, 0.044, -15.889], [-0.857, 3.261, -15.882], [1.619, 1.12, -15.878], [2.262, 4.328, -15.875], [3.479, 0.754, -14.496], [-1.434, 5.113, -14.482], [6.604, 1.823, -14.477], [1.65, 6.087, -14.445], [4.121, 3.995, -14.441], [0.993, 2.918, -14.383], [-3.985, 7.212, -14.384], [2.984, 2.504, -12.747], [-2.084, 6.84, -12.723], [3.495, 5.768, -12.705], [0.362, 4.728, -12.704], [-0.351, 1.516, -12.688], [5.276, 0.255, -12.124], [6.107, 3.701, -12.147], [1.766, 1.291, -10.637], [4.366, 0.111, -9.543], [6.428, 3.784, -9.498], [2.072, 3.713, -9.317], [-4.359, 7.538, -9.176], [2.062, 6.237, -8.408], [4.303, 2.608, -8.383], [-2.173, 6.216, -8.404], [-0.16, 2.58, -8.345], [2.173, 6.273, -5.757], [4.346, 2.509, -5.757], [-2.173, 6.273, -5.757], [0.0, 2.509, -5.757], [0.0, 0.0, -4.877], [6.519, 3.764, -4.877], [0.0, 7.528, -4.877], [2.173, 3.764, -4.877], [0.0, 0.0, -2.212], [6.519, 3.764, -2.212], [0.0, 7.528, -2.212], [2.173, 3.764, -2.212], [2.173, 6.273, -1.332], [4.346, 2.509, -1.332], [-2.173, 6.273, -1.332], [0.0, 2.509, -1.332], [2.173, 6.273, 1.332], [4.346, 2.509, 1.332], [-2.173, 6.273, 1.332], [0.0, 2.509, 1.332], [0.0, 0.0, 2.212], [6.519, 3.764, 2.212], [0.0, 7.528, 2.212], [2.173, 3.764, 2.212], [0.0, 0.0, 4.877], [6.519, 3.764, 4.877], [0.0, 7.528, 4.877], [2.173, 3.764, 4.877], [2.173, 6.273, 5.757], [4.346, 2.509, 5.757], [-2.173, 6.273, 5.757], [0.0, 2.509, 5.757], [2.107, 6.25, 8.416], [4.375, 2.448, 8.414], [-2.146, 6.314, 8.417], [-0.008, 2.486, 8.522], [6.49, 3.798, 9.216], [2.219, 3.745, 9.218], [4.313, 7.454, 9.228], [4.347, -0.011, 9.498], [5.662, 1.37, 11.847], [0.529, 5.59, 11.849], [2.402, 0.4, 11.849], [2.989, 3.513, 11.878], [3.721, 6.833, 11.879], [-2.462, 4.541, 11.879], [-0.036, 7.468, 13.519], [4.956, 3.152, 13.523], [2.423, 5.308, 13.525], [-3.135, 6.423, 13.527], [1.886, 2.087, 13.645], [7.38, 0.969, 13.647], [-0.679, 4.301, 13.647], [4.312, 4.961, 14.993], [3.708, 1.728, 15.033], [1.812, 7.101, 15.034], [-1.279, 6.056, 15.036], [6.795, 2.808, 15.046], [0.589, 0.661, 15.047], [1.204, 3.888, 15.047], [3.691, 6.743, 16.493], [3.079, 3.534, 16.493], [-2.529, 4.608, 16.494], [5.555, 1.376, 16.511], [2.45, 0.306, 16.512], [0.583, 5.678, 16.512], [-0.035, 2.453, 16.515], [4.933, 3.17, 18.143], [-0.663, 4.246, 18.143], [-3.142, 6.394, 18.142], [7.417, 1.01, 18.142], [2.45, 5.317, 18.142], [-0.034, 7.471, 18.151], [1.833, 2.099, 18.142], [5.556, 1.377, 19.785], [-0.034, 2.452, 19.783], [-2.52, 4.603, 19.786], [3.691, 6.751, 19.786], [3.072, 3.528, 19.786], [0.587, 5.677, 19.785], [2.449, 0.302, 19.785], [6.798, 2.809, 21.259], [1.207, 3.883, 21.258], [-1.276, 6.035, 21.257], [0.586, 0.658, 21.257], [4.313, 4.959, 21.26], [1.829, 7.109, 21.26], [3.693, 1.733, 21.257], [4.936, 3.166, 22.73], [-0.653, 4.245, 22.732], [-3.136, 6.393, 22.732], [7.42, 1.014, 22.732], [2.452, 5.314, 22.731], [-0.033, 7.467, 22.732], [1.832, 2.089, 22.729], [5.554, 1.375, 24.37], [-0.028, 2.452, 24.371], [-2.517, 4.6, 24.375], [3.695, 6.743, 24.372], [3.073, 3.517, 24.37], [0.594, 5.677, 24.375], [2.449, 0.296, 24.375]]}, "structure_relaxed_in_r2scan": {"lattice_angstrom": [[8.692, 0.0, 0.0], [-4.346, 7.528, 0.0], [2.063, 0.614, 43.259]], "species": ["Ti", "Ti", "Ti", "Ti", "Ti", "Ti", "Ti", "P", "P", "P", "P", "P", "P", "P", "Ti", "Ti", "Ti", "Ti", "Ti", "Ti", "Ti", "Se", "Se", "Se", "Se", "Se", "Cd", "Cd", "Cd", "Se", "Se", "Se", "Se", "Cd", "Cd", "Cd", "Cd", "Se", "Se", "Se", "Se", "Cd", "Cd", "Cd", "Cd", "Se", "Se", "Se", "Se", "Cd", "Cd", "Cd", "Cd", "Se", "Se", "Se", "Se", "Cd", "Cd", "Cd", "Cd", "Se", "Se", "Se", "Se", "Cd", "Cd", "Cd", "Cd", "Se", "Se", "Se", "Se", "Cd", "Cd", "Cd", "Cd", "Se", "Se", "Se", "Se", "Se", "Se", "Ti", "Ti", "Ti", "Ti", "Ti", "Ti", "Ti", "P", "P", "P", "P", "P", "P", "P", "Ti", "Ti", "Ti", "Ti", "Ti", "Ti", "Ti", "P", "P", "P", "P", "P", "P", "P", "Ti", "Ti", "Ti", "Ti", "Ti", "Ti", "Ti", "P", "P", "P", "P", "P", "P", "P", "Ti", "Ti", "Ti", "Ti", "Ti", "Ti", "Ti", "P", "P", "P", "P", "P", "P", "P"], "cartesian_positions_angstrom": [[5.347, 0.404, -17.358], [5.973, 3.64, -17.342], [-2.103, 6.856, -17.346], [-0.238, 1.471, -17.344], [2.878, 2.553, -17.35], [0.387, 4.682, -17.348], [3.495, 5.798, -17.342], [-0.212, 6.502, -15.912], [4.744, 2.2, -15.892], [5.355, 5.427, -15.874], [7.197, 0.044, -15.885], [-0.86, 3.271, -15.879], [1.613, 1.129, -15.886], [2.262, 4.331, -15.892], [3.454, 0.771, -14.51], [-1.418, 5.134, -14.498], [6.622, 1.828, -14.511], [1.662, 6.068, -14.468], [4.093, 3.992, -14.457], [0.998, 2.929, -14.409], [-3.992, 7.219, -14.408], [3.005, 2.503, -12.739], [-2.084, 6.854, -12.744], [3.502, 5.779, -12.715], [0.362, 4.731, -12.717], [-0.37, 1.533, -12.718], [5.24, 0.208, -12.142], [6.1, 3.747, -12.167], [1.641, 1.294, -10.744], [4.37, 0.086, -9.514], [6.421, 3.786, -9.481], [2.067, 3.706, -9.319], [-4.359, 7.534, -9.114], [2.062, 6.226, -8.444], [4.281, 2.581, -8.413], [-2.146, 6.235, -8.432], [-0.157, 2.587, -8.365], [2.173, 6.273, -5.757], [4.346, 2.509, -5.757], [-2.173, 6.273, -5.757], [0.0, 2.509, -5.757], [0.0, 0.0, -4.877], [6.519, 3.764, -4.877], [0.0, 7.528, -4.877], [2.173, 3.764, -4.877], [0.0, 0.0, -2.212], [6.519, 3.764, -2.212], [0.0, 7.528, -2.212], [2.173, 3.764, -2.212], [2.173, 6.273, -1.332], [4.346, 2.509, -1.332], [-2.173, 6.273, -1.332], [0.0, 2.509, -1.332], [2.173, 6.273, 1.332], [4.346, 2.509, 1.332], [-2.173, 6.273, 1.332], [0.0, 2.509, 1.332], [0.0, 0.0, 2.212], [6.519, 3.764, 2.212], [0.0, 7.528, 2.212], [2.173, 3.764, 2.212], [0.0, 0.0, 4.877], [6.519, 3.764, 4.877], [0.0, 7.528, 4.877], [2.173, 3.764, 4.877], [2.173, 6.273, 5.757], [4.346, 2.509, 5.757], [-2.173, 6.273, 5.757], [0.0, 2.509, 5.757], [2.104, 6.256, 8.417], [4.374, 2.445, 8.415], [-2.144, 6.312, 8.416], [-0.006, 2.485, 8.512], [6.493, 3.794, 9.267], [2.219, 3.746, 9.266], [4.318, 7.454, 9.279], [4.345, -0.013, 9.563], [5.662, 1.378, 11.881], [0.536, 5.587, 11.879], [2.399, 0.392, 11.879], [2.999, 3.507, 11.902], [3.716, 6.824, 11.902], [-2.462, 4.552, 11.903], [-0.036, 7.468, 13.548], [4.976, 3.154, 13.549], [2.409, 5.29, 13.555], [-3.143, 6.442, 13.555], [1.846, 2.09, 13.648], [7.41, 1.003, 13.651], [-0.665, 4.267, 13.66], [4.314, 4.96, 15.008], [3.686, 1.736, 15.02], [1.83, 7.119, 15.024], [-1.272, 6.038, 15.029], [6.794, 2.81, 15.068], [0.591, 0.658, 15.073], [1.208, 3.89, 15.072], [3.695, 6.742, 16.493], [3.089, 3.535, 16.497], [-2.527, 4.61, 16.496], [5.545, 1.377, 16.508], [2.46, 0.293, 16.508], [0.599, 5.694, 16.51], [-0.032, 2.451, 16.507], [4.936, 3.168, 18.13], [-0.653, 4.246, 18.138], [-3.142, 6.399, 18.13], [7.408, 1.016, 18.136], [2.446, 5.316, 18.133], [-0.034, 7.472, 18.142], [1.833, 2.09, 18.136], [5.555, 1.378, 19.77], [-0.034, 2.454, 19.759], [-2.515, 4.605, 19.761], [3.69, 6.756, 19.762], [3.074, 3.527, 19.765], [0.586, 5.679, 19.764], [2.45, 0.304, 19.765], [6.796, 2.813, 21.216], [1.21, 3.886, 21.214], [-1.277, 6.039, 21.213], [0.586, 0.659, 21.214], [4.313, 4.961, 21.216], [1.828, 7.112, 21.217], [3.693, 1.736, 21.218], [4.934, 3.169, 22.665], [-0.656, 4.246, 22.663], [-3.141, 6.396, 22.665], [7.418, 1.018, 22.665], [2.45, 5.319, 22.666], [-0.039, 7.467, 22.664], [1.826, 2.094, 22.664], [5.554, 1.375, 24.293], [-0.034, 2.459, 24.294], [-2.512, 4.61, 24.299], [3.691, 6.754, 24.29], [3.073, 3.522, 24.293], [0.59, 5.677, 24.301], [2.45, 0.303, 24.298]]}}], "notes_on_the_results": {"notes": ["in cell 1 the two interfaces together are rich in the semiconductor's anions, as the search could choose among a face's endings and add atoms; a real contact with fewer to draw on could have another barrier", "at electron barriers under 0.16 eV the Fermi level is inside r²SCAN's own conduction band, whose electrons may hold the barrier up", "the search could add or remove atoms at the chemical potentials given, as if from a reservoir, and the interface energy includes what that gained; had the two crystals been their only source, with pure elements left over, the same cells would give 2.26 J/m², or less if those elements reacted in turn", "the calculated gap is 0.2 to 0.4 eV narrower than the measured one"]}, "run_times": ["structure search with the learned potential PET-MAD (139 atoms): 836 s on 16 vCPUs (AMD EPYC).", "r²SCAN relaxation in our DFT code (139 atoms): 187 s on 16 vCPUs (AMD EPYC).", "r²SCAN single point in our DFT code (139 atoms): 1,100 s on 16 vCPUs (AMD EPYC)."]}